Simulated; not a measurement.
{"formula": "MoCrNi2", "space_group": "I4/mmm", "property": "electric field gradients and quadrupole couplings", "method": {"name": "r²SCAN", "program": "our DFT code", "known_error": "In our tests on 74 crystals, none a known magnet or with a U, 83 quadrupole couplings lay typically 10% from the measured ones, but small ones can be far off, and in four salts with nearly degenerate d orbitals Fe's Mössbauer splittings were mostly 1.6 to 3 times too large."}, "notes": ["The gradients are for atoms at rest. Vzz is the tensor's principal value of largest size. A coupling is the size of eQVzz/h, for the isotope's tabulated quadrupole moment Q (Stone, IAEA, INDC(NDS)-0833, 2021).", "The gradient at Ni is less sure than the known error says. In our repeats of gradients over 0.3 × 10²¹ V/m² that passed our other checks, our DFT code's and VASP's sizes differed by over a quarter at 17 of 48 sites of Ni and 12 of 44 of Ir, against 4% of all others.", "The gradients are those of the magnetic state, whose order, uneven filling of the orbitals or slight distortion can give a site a gradient or an asymmetry that the structure's symmetry forbids. Where it makes a site's atoms differ, the largest is given. An NQR line leaves out the hyperfine field of that order, which would split it.", "The remaining notes are on the crystal's structure and ground state.", "r²SCAN puts the magnetic metals Cr, Fe and Co too low in energy beside many of their compounds, so one that has been made can seem unstable, most of all where that element is among its competing phases.", "r²SCAN can give a metal moments that are too large, or that the real one lacks, and can choose the wrong order."], "caution": "Some of these results are doubtful; see the notes after them.", "structure": {"cell": {"a": 3.612, "c": 7.484}, "sites": [["Mo", "2a", 0, 0, 0], ["Cr", "2b", 0, 0, 0.5], ["Ni", "4d", 0, 0.5, 0.25]], "relaxed_in": "r²SCAN", "starting_structure": "a calculated one from the Alexandria database"}, "values": {"sites": {"Mo": {"Vzz_1e21_V_per_m2": -0.33, "asymmetry": 0.0, "isotope": "95Mo", "quadrupole_coupling_size_MHz": 0.177, "highest_NQR_line_MHz": 0.053}, "Cr": {"Vzz_1e21_V_per_m2": -0.23, "asymmetry": 0.0, "Vzz_axis": "along c", "isotope": "53Cr", "quadrupole_coupling_size_MHz": 0.817, "highest_NQR_line_MHz": 0.409}, "Ni": {"Vzz_1e21_V_per_m2": 0.03}}}, "ground_state": {"method": "r²SCAN", "program": "our DFT code", "energy_above_hull_meV_per_atom": 114, "magnetic_order": "antiferromagnetic"}, "notes_on_the_results": {"notes": ["By Löwdin's projections, Cr's d orbitals hold 5.15 electrons, and dxy + dx²−y² − (dxz + dyz)/2 − dz² is +0.05, with z along the axis of Vzz. These counts move charge from anions to cations, so they compare only between sites with like neighbours, and to about 0.03 electron. A positive imbalance makes Vzz more positive, but uneven p orbitals, which aren't counted, often outweigh it.", "At Mo and Ni, a coarser mesh of k-points may change the gradient by up to a quarter, or by 0.04 × 10²¹ V/m² where it is small.", "At Ni the asymmetry comes out as 0.00, and 61Ni's coupling and highest NQR line as 0.128 and 0.064 MHz. Only Vzz is given as a value, and it shows only that the gradient is near zero, since in a metal so small a one may be mostly the k-mesh's noise."]}, "run_times": {"this_property": ["Our DFT code, r²SCAN single point with electric field gradients, 2 runs (8 atoms, spin-polarised): 73 s (1,960 k-points) and 2.2 min (4,046 k-points) on 16 vCPUs (Intel Xeon).", "Our DFT code, r²SCAN single point (8 atoms, 968 k-points, spin-polarised): 2.2 min on 4 vCPUs (Intel Xeon).", "Together these used 64 vCPU-minutes."]}}